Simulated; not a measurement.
{"formula": "TlBiSe2", "space_group": "R-3m", "property": "Bader charges", "method": {"name": "r²SCAN+rVV10, with Bader's analysis of the density", "program": "our DFT code", "known_error": "In our tests on over 100 crystals, our DFT code's and VASP's mean charges of an element differed by 0.01 e in the median, and by about 0.3 e at most, in perchlorates, where our DFT code's match a calculation with all the electrons."}, "notes": ["A Bader charge is not an oxidation state: in a salt it's usually smaller, and in an alloy it also counts how the atoms share the space.", "Our own script averages the atoms' charges, and gives any maximum of the density on a bond between two like atoms of a non-metal or metalloid to those atoms.", "The values leave out spin–orbit coupling.", "The remaining notes are on the crystal's structure and ground state.", "The ground state's two gaps alone don't show whether spin–orbit coupling has inverted the bands.", "Without spin–orbit coupling, the gap in r²SCAN+rVV10 of a compound of Pb, Bi or Po can be far wider than the real one, as it is in PbTe and Bi₂Te₃.", "With spin–orbit coupling a gap in r²SCAN+rVV10 is usually too narrow, unless the bands are inverted, so it needn't be nearer the real one than the gap without."], "values": {"mean_charges_e": {"Tl": 0.55, "Bi": 1.14, "Se": -0.85}, "mean_basin_volumes_Å3": {"Tl": 30.3, "Bi": 24.1, "Se": 31.8}}, "structure": {"cell": {"a": 4.248, "c": 22.634}, "sites": [["Tl", "3a", 0, 0, 0], ["Bi", "3b", 0, 0, 0.5], ["Se", "6c", 0, 0, 0.2396]], "relaxed_in": "r²SCAN+rVV10", "starting_structure": "a calculated one from the Materials Project"}, "ground_state": {"method": "r²SCAN+rVV10", "program": "our DFT code", "energy_above_hull_meV_per_atom": 0, "magnetic_order": "none"}, "run_times": {"this_property": ["Our DFT code, r²SCAN+rVV10 single point with Bader charges (4 atoms, 392 k-points): 5 s on 4 vCPUs (AMD EPYC)."]}}